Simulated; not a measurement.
{"formula": "Hf3Pd2PtGa3", "space_group": "P-6", "property": "orbital make-up of the electronic states", "method": {"name": "r²SCAN, with Löwdin's projections of the states", "program": "our DFT code", "known_error": "In our tests on 61 crystals, our DFT code and VASP agreed within 0.05 eV on a centre and 1 point on a share nine times in ten, but another choice of orbitals often changes a share by 10 to 60% of itself, and typically moves a centre by 0.1 eV, or by 0.3 for an early metal's d and 0.7 for a metal's p."}, "notes": ["Our DFT code projects the states on free atoms' orbitals, made orthogonal by Löwdin's method, and our own script averages over energy, so counts and shares are approximate.", "A shell's centre is the mean energy of the middle 80% of its filled states, over all its element's atoms, and its marks are the means around their 10% and 90% points. Its count includes its share of the bonds, so a formally empty shell has one too.", "Energies are from the Fermi level, and states are counted down to −12 eV, or −17 for Hf 5d, Ga 4s and Ga 4p. A shell may have gaps between its marks, so its centre is a mean and needn't be a level. Weight in a distant band can pull a mark far out, and the centre too.", "Densities of states are of both spins, and are converged to about 5%, except beside narrow peaks and in dips. Those at the Fermi level are averaged over about 0.1 eV, so beside a steep edge they take in its tail.", "The rest of the states lies in shells that aren't named, such as most elements' outer s, or in no orbital, as between the atoms. Most metals' empty p shells aren't projected on, so their neighbours' counts and shares take in part of that weight.", "These states are calculated without spin–orbit coupling, which would split Hf 5d and Pt 5d."], "structure": {"cell": {"a": 7.145, "c": 6.956}, "sites": [["Hf", "3j", 0.0223, 0.4104, 0], ["Hf", "3k", 0.4142, 0.0274, 0.5], ["Pd", "1a", 0, 0, 0], ["Pd", "1b", 0, 0, 0.5], ["Pd", "2h", "1/3", "2/3", 0.2842], ["Pt", "2i", "2/3", "1/3", 0.2158], ["Ga", "6l", 0.004, 0.7348, 0.2501]], "relaxed_in": "r²SCAN", "starting_structure": "a calculated one from the Materials Project"}, "values": {"filled_shells": {"Hf 5d": {"electrons_per_atom": 2.9, "centre_eV": -2.78, "lower_mark_eV": -6.4, "upper_mark_eV": -0.4}, "Pd 4d": {"electrons_per_atom": 9.1, "centre_eV": -4.12, "lower_mark_eV": -5.4, "upper_mark_eV": -2.6}, "Pt 5d": {"electrons_per_atom": 8.8, "centre_eV": -4.41, "lower_mark_eV": -5.6, "upper_mark_eV": -2.7}, "Ga 4s": {"electrons_per_atom": 1.1, "centre_eV": -7.04, "lower_mark_eV": -9.1, "upper_mark_eV": -2.3}, "Ga 4p": {"electrons_per_atom": 2.4, "centre_eV": -3.14, "lower_mark_eV": -6.7, "upper_mark_eV": -0.6}}, "states_at_the_fermi_level_per_eV_per_atom": 0.36, "mean_states_per_eV_per_atom_in_ranges_from_the_fermi_level": {"−1.5 to 0 eV": 0.54, "−0.3 to 0 eV": 0.39, "0 to 0.3 eV": 0.22, "0 to 1.5 eV": 0.42}, "shares_at_the_fermi_level_percent": {"Hf 5d": 56, "Ga 4p": 18, "Pd 4d": 9, "Pt 5d": 5, "Ga 4s": 2, "the rest": 10}, "states_at_the_fermi_level_per_eV_per_atom_of_its_element": {"Hf 5d": 0.61, "Pd 4d": 0.14, "Pt 5d": 0.17, "Ga 4s": 0.023, "Ga 4p": 0.2}}, "ground_state": {"method": "r²SCAN", "program": "our DFT code", "energy_above_hull_meV_per_atom": 0, "magnetic_order": "none"}, "notes_on_the_results": {"notes": ["Within 1.5 eV of the Fermi level the density of states, per eV and atom and averaged over about 0.1 eV, is highest (0.73) at the upper end of that range. Within 1.5 eV of the Fermi level it is lowest (0.16) at +0.25 eV."]}, "run_times": {"this_property": ["Our DFT code, r²SCAN single point with density of states (18 atoms, 180 k-points, 1,210-point k-mesh for the density of states): 75 s on 16 vCPUs (AMD EPYC)."]}}